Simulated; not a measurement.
{"formula": "Pd7AgGe2", "space_group": "I4/mmm", "property": "relaxed structure and formation energy", "method": {"name": "r²SCAN", "program": "dft", "known_error": "On alloys and other crystals with few anions or none in our tests, it missed measured formation enthalpies by 0.05 eV per atom and volumes by 1.5% on average. Its competing phases and elements may have used any of our builds. Put on one zero, their energies agreed within 0.13 meV per atom in nine of ten, but about one magnetic run in fifty ended in another state."}, "notes": ["A learned potential took the relaxation's first steps, and DFT finished it. No distortion of lower symmetry was looked for, except any that an order of spins or orbitals brings, so the crystal may be unstable against one.", "The hull is built from a list of measured and predicted phases of these elements, in the same method. Most of those were relaxed by a learned potential and then loosely by DFT, which in a few left the potential's cell as it was.", "In our tests the cohesive energies of 22 transition metals missed by 0.4 eV per atom on average, and a compound carries its elements' errors in proportion.", "The states at the Fermi level are averaged over about 0.1 eV.", "A label such as Pd1 counts that element's sites, in the structure's order.", "The formation energy is relative to fcc Pd (ferromagnetic in r²SCAN, unlike the real metal; the moments lower that metal by about 10 meV per Pd atom), fcc Ag and diamond Ge.", "Our list of phases has no other structure of this formula, so none was compared."], "values": {"formation_energy_eV_per_atom": -0.334, "energy_above_hull_meV_per_atom": 33, "cohesive_energy_eV_per_atom": 4.27, "band_gap_eV": 0.0, "states_at_fermi_level_per_eV_per_atom": 0.31, "unenhanced_sommerfeld_coefficient_mJ_per_K2_per_mol_of_atoms": 0.73, "density_g_per_cm3": 10.35, "volume_Å3_per_atom": 16.01, "magnetic_order": "none", "dimensions_of_bonding": 3, "is_polar": false, "nearest_neighbours_Å": {"Pd–Ge": 2.46, "Pd–Ag": 2.84, "Pd–Pd": 2.84}, "neighbours": {"Pd1": "8 Pd at 2.84 Å and 4 Ag at 2.85 Å [cuboctahedron]", "Pd2": "4 Ge at 2.53 Å and 6 Pd (4 at 2.85 and 2 at 2.93 Å)", "Pd3": "2 Ge at 2.46 Å (110° apart), 7 Pd (2 at 2.84, 4 at 2.85 and 1 at 2.93 Å) and 2 Ag at 2.84 Å", "Ag": "12 Pd (8 at 2.84 and 4 at 2.85 Å) [cuboctahedron]", "Ge": "8 Pd (4 at 2.46 and 4 at 2.53 Å) [cube]"}, "lowest_mixture_of_other_formulas": [{"formula": "Pd3Ge", "space_group": "Pnma", "share_of_atoms": 0.8, "formation_energy_eV_per_atom": -0.439, "structure_is_by_analogy": true}, {"formula": "PdAg", "space_group": "R-3m", "share_of_atoms": 0.2, "formation_energy_eV_per_atom": -0.076, "structure_is_from": "the Materials Project"}], "energy_above_that_mixture_meV_per_atom": 33}, "structure": {"cell": {"a": 4.029, "c": 19.73}, "sites": [["Pd", "2a", 0, 0, 0], ["Pd", "4d", 0, 0.5, 0.25], ["Pd", "8g", 0, 0.5, 0.1013], ["Ag", "2b", 0, 0, 0.5], ["Ge", "4e", 0, 0, 0.1728]], "relaxed_in": "r²SCAN", "before_relaxation": {"source": "a calculated one from the Alexandria database", "space_group": "I4/mmm", "cell": {"a": 4.074, "c": 19.859}, "sites": [["Pd", "2a", 0, 0, 0], ["Pd", "4d", 0, 0.5, 0.25], ["Pd", "8g", 0, 0.5, 0.101], ["Ag", "2b", 0, 0, 0.5], ["Ge", "4e", 0, 0, 0.1725]]}}, "notes_on_the_results": {"notes": ["No lower state came from starting with parallel spins."]}, "run_times": {"relaxation_and_ground_state": ["The learned potential PET-MAD, first guess at the structure, which DFT may not use (10 atoms): 16 s on 4 vCPUs (AMD EPYC).", "r²SCAN single point, 5 runs (10 atoms): from 9 s (243 k-points, light settings) to 19 s (576 k-points) on 4 vCPUs (Intel Xeon), summing to 67 s.", "r²SCAN relaxation (10 atoms, 243 k-points, 4 steps): 21 s on 4 vCPUs (Intel Xeon).", "r²SCAN relaxation (10 atoms, 576 k-points, 4 steps): 10 s on 16 vCPUs (AMD EPYC).", "r²SCAN single point with band energies (10 atoms, 288 k-points, bands at 157 k-points): 9 s on 16 vCPUs (AMD EPYC).", "Together these used 12 vCPU-minutes."]}}